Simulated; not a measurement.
{"formula": "CsFeScSe3", "space_group": "Cmcm", "property": "altermagnetism and spin splitting", "method": {"name": "r²SCAN+rVV10", "program": "dft", "known_error": "Its classing of a given order agreed with a second analysis for all 137 antiferromagnets in our tests, so it is as sure as the calculated order and structure."}, "notes": ["The remaining notes are on the crystal's structure and ground state.", "r²SCAN+rVV10 can give a metal moments that are too large, or that the real one lacks, and can choose the wrong order.", "r²SCAN puts the magnetic metals Cr, Fe and Co too low in energy beside many of their compounds, so this crystal's energy above the hull may be too high."], "caution": "The crystal's structure or ground state is in some doubt; see the notes after the results.", "values": {"is_altermagnet": false, "largest_spin_moment_within_a_sphere_μB": 3.24}, "structure": {"cell": {"a": 3.972, "b": 15.992, "c": 10.322}, "sites": [["Cs", "4c", 0, 0.2556, 0.25], ["Fe", "4c", 0, 0.5306, 0.25], ["Sc", "4a", 0, 0, 0], ["Se", "4c", 0, 0.9414, 0.25], ["Se", "8f", 0, 0.3876, 0.5538]], "relaxed_in": "r²SCAN+rVV10", "starting_structure": "a calculated one, made by putting other elements into a structure from the Materials Project or the Crystallography Open Database and relaxing it with the learned potential PET-OMat"}, "ground_state": {"method": "r²SCAN+rVV10", "program": "dft", "energy_above_hull_meV_per_atom": 27, "magnetic_order": "antiferromagnetic"}, "notes_on_the_results": {"notes": ["In the calculated order, spins are opposed in all of the Fe–Fe pairs at 3.97 Å and in all at 5.25 Å. The real crystal's pattern can be another.", "It isn't an altermagnet, since a translation takes one spin's atoms to the other's, which makes the two spins' bands the same at every k-point. None of the orders that were searched is one.", "The remaining notes are on the crystal's structure and ground state.", "The ground state's bands, in r²SCAN+rVV10, touch or overlap only slightly, and that functional can close a real gap."]}}